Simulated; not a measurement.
{"material": "amorphous Y₃₉Ta₃₆Ti₂₅ oxide", "nominal_atomic_percent": {"O": 66.5, "Ta": 12.06, "Ti": 8.38, "Y": 13.07}, "how_its_cells_were_made": "The learned potential PET-MAD-S 1.6 cooled 6 melts of about 100 atoms (starting temperature 4000 to 4500 K) at 88 to 290 K/ps, with its pressure corrected to DFT's, to 45% of their starting temperature, and then to 300 K in a few ps. VASP, in r²SCAN+rVV10 without spin, then relaxed each glass's atoms and volume at 0 K. Springs kept the hot anions from pairing. So fast a quench leaves more disorder than a real glass has, and the composition may really crystallise or unmix.", "cell": "Number 5 of 6. One cell's values scatter about the glass's.", "atoms_in_the_cell": {"O": 69, "Ta": 12, "Ti": 9, "Y": 14}, "structure": {"method": "A learned potential's quench, last relaxed in r²SCAN+rVV10 by our DFT code.", "cubic_cell_side_angstrom": 11.103, "positions_angstrom": {"O": [[3.23, 10.04, 4.03], [5.18, 3.92, 3.58], [3.12, 5.21, 4.4], [3.64, 2.64, 5.67], [8.99, 0.03, 0.1], [1.67, 7.28, 3.3], [10.63, 0.46, 2.14], [7.27, 2.43, 2.98], [10.67, 8.97, 1.15], [9.27, 6.65, 6.09], [0.77, 8.69, 6.34], [4.39, 1.52, 2.66], [0.57, 4.87, 4.16], [6.04, 1.16, 4.98], [3.73, 6.82, 9.26], [4.35, 8.4, 0.95], [1.0, 4.04, 10.46], [6.2, 7.89, 8.59], [1.88, 10.7, 0.97], [9.88, 1.75, 8.52], [9.64, 6.32, 3.29], [2.93, 9.6, 8.52], [10.71, 3.33, 1.76], [8.08, 4.55, 4.16], [3.54, 5.31, 1.78], [9.97, 6.59, 0.59], [0.96, 10.87, 4.42], [8.01, 11.08, 2.66], [0.18, 9.73, 9.94], [8.86, 3.87, 7.08], [7.63, 5.45, 9.12], [5.63, 9.98, 3.16], [1.03, 2.42, 5.05], [6.71, 9.54, 10.44], [1.82, 1.37, 8.96], [7.91, 8.6, 1.33], [11.04, 1.58, 10.91], [2.49, 0.34, 6.52], [7.82, 7.96, 3.7], [9.31, 7.82, 9.36], [2.16, 3.11, 2.83], [9.75, 2.23, 3.93], [7.12, 1.85, 7.38], [1.73, 7.7, 0.17], [8.46, 4.12, 1.09], [6.72, 5.86, 1.04], [5.75, 3.46, 1.16], [6.31, 9.44, 5.74], [7.87, 10.12, 7.99], [5.04, 0.27, 7.19], [0.62, 3.75, 7.8], [4.63, 7.47, 4.04], [4.4, 0.12, 9.93], [6.43, 6.4, 5.93], [0.9, 6.05, 6.62], [6.3, 5.95, 3.48], [4.28, 2.36, 8.32], [3.39, 3.07, 0.27], [10.27, 8.84, 3.7], [9.81, 4.05, 9.8], [0.66, 6.66, 9.21], [3.86, 5.65, 6.68], [0.99, 5.43, 1.35], [5.3, 4.59, 9.94], [5.86, 3.95, 6.17], [7.34, 2.81, 10.05], [8.45, 0.39, 5.63], [6.32, 0.72, 0.98], [3.5, 8.67, 6.11]], "Ta": [[6.94, 10.96, 6.61], [4.94, 5.31, 4.94], [0.13, 10.93, 0.45], [11.07, 7.94, 10.47], [6.11, 0.73, 3.02], [3.36, 0.34, 8.39], [9.42, 7.91, 2.3], [7.96, 6.39, 4.76], [6.86, 4.36, 2.43], [0.38, 2.59, 9.26], [2.0, 9.89, 5.64], [10.51, 4.67, 0.48]], "Ti": [[7.01, 4.68, 10.58], [2.01, 5.54, 2.9], [8.42, 2.79, 8.48], [3.86, 3.37, 1.93], [5.07, 2.29, 6.68], [4.76, 9.06, 4.76], [0.24, 3.15, 3.61], [7.7, 8.7, 9.13], [7.57, 10.43, 0.79]], "Y": [[9.91, 10.99, 4.09], [10.13, 5.58, 7.96], [0.05, 7.06, 4.9], [2.49, 8.86, 1.92], [2.35, 7.35, 7.63], [6.0, 7.7, 2.15], [8.0, 2.68, 5.3], [8.99, 1.9, 1.57], [5.21, 2.16, 10.46], [2.7, 5.51, 10.81], [5.56, 5.84, 8.12], [2.72, 1.32, 4.17], [4.56, 8.87, 9.96], [1.95, 4.18, 6.09]]}}, "density": {"method": "The volume that VASP's r²SCAN+rVV10 gave after the learned potential's quench.", "known_error": "It was 4% from the measured density (root mean square) in 45 oxide glasses and dense films.", "g_per_cm3": 6.01}, "thermal_conductivity": {"method": "Calculated by the harmonic theory of Allen and Feldman, in r²SCAN+rVV10 without spin, by our plane-wave PAW DFT code. That relaxed the cell's atoms again at its volume, to 0.003 eV/Å, and found its force constants by perturbation theory, at 500 eV and Γ. They were interpolated to 4×4×4 wavevectors, with the long-ranged forces of the Born charges. A mode's diffusivity sums its couplings to the others by the heat flux, and we gave that sum's delta function a Gaussian's standard deviation of 1.1 meV, which is four spacings of the lower half of the modes. The modes have Bose–Einstein statistics, and the structure is frozen at every temperature. Anharmonicity, the long free paths of sound waves, any electrons' heat and a film's interfaces are left out.", "known_error": "It usually reads low, and it failed its check on films. For about 55 bulk oxide glasses at room temperature, it gave a median 0.8 of the measured value, and 0.65 to 1.1 for eight in ten. About a quarter of those were measured as diffusivities, which we multiplied by our own heat capacities. For 19 oxide and nitride films the median was 0.8 too, but that range was 0.5 to 1.6, and it predicted the changes between one laboratory's films no better than assuming none. In–Zn and In–Ga–Zn oxides read 0.45 to 0.75, and no oxide of Hf or Zr could be checked. Other temperatures are nearly unchecked, and the cold values can be much lower still, as Si₃N₄'s was at 100 K.", "cautions": ["Some of these results are doubtful; see the notes after them."], "at_300_k_w_per_m_k": 0.818, "along_x_y_and_z_at_300_k_w_per_m_k": [0.859, 0.789, 0.806], "by_temperature_w_per_m_k": {"100 K": 0.417, "150 K": 0.573, "200 K": 0.683, "250 K": 0.762, "300 K": 0.818, "400 K": 0.889, "500 K": 0.928, "600 K": 0.952}, "notes_on_the_results": {"cautions": ["In this cell, some interpolated modes away from Γ are imaginary, and are left out.", "In this cell, halving or doubling the Gaussian changes the value at 100 K by 11%."]}}, "dielectric_response": {"method": "Perturbation theory in r²SCAN+rVV10 by our DFT code, on a shifted 2×2×2 mesh, with the ions' part from the harmonic modes at Γ. One soft mode can dominate that part in a cell.", "known_error": "These weren't themselves checked against measurements. In 356 oxide cells both constants were a median 2% above those of a method in VASP, whose static constant erred by about 25% against measured oxides. That one was 1.6 to 1.8 times too high for five of nine films with much La or Zr, and only 0.4 to 0.6 of the four highest measured constants, those of Nb₂O₅, SrTa₂O₆, LaLuO₃ and a bismuth borate.", "electronic_dielectric_constant": 4.31, "static_dielectric_constant": 22.3, "mean_born_charges_e": {"O": -2.42, "Ta": 5.88, "Ti": 4.53, "Y": 3.96}}, "notes_on_the_results": {"remarks": ["1 of the 6 melts showed Bragg peaks at first, and ended amorphous only when cooled again, faster."]}, "run_times": ["r²SCAN+rVV10 relaxation, perturbation theory with a field and Allen–Feldman sums in our DFT code (104 atoms): 603 s on 16 vCPUs (AMD EPYC)."]}